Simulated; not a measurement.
{"formula": "MgFeCl5", "space_group": "C2/c", "property": "band gap", "method": {"name": "HSE06, without phonons or spin–orbit coupling", "program": "dft", "known_error": "In our tests on 44 magnetic insulators of 3d metals, HSE06 missed the measured gap, mostly an edge of absorption, by 0.7 eV on average, and was usually too wide."}, "notes": ["Whether the gap is direct is judged in the zone of the magnetic cell, which is twice as large as the crystal's primitive cell and folds its bands.", "Excitations within a partly filled d shell can absorb light far below this gap.", "The remaining notes are on the crystal's structure and ground state.", "r²SCAN+U+rVV10 can choose the wrong magnetic order, or give one to a crystal that really has none."], "values": {"band_gap_eV": 3.01, "gap_type": "direct", "least_direct_gap_eV": 3.01, "sizes_of_the_largest_moments_within_atomic_spheres_μB": {"Fe": 3.94, "Cl": 0.14}}, "structure": {"cell": {"a": 9.644, "b": 9.175, "c": 9.277, "beta": 118.52}, "sites": [["Mg", "4a", 0, 0, 0], ["Fe", "4e", 0, 0.4016, 0.25], ["Cl", "4e", 0, 0.9307, 0.25], ["Cl", "8f", 0.0316, 0.2725, 0.4647], ["Cl", "8f", 0.2042, 0.4486, 0.8421]], "relaxed_in": "r²SCAN+U+rVV10 (U = 2.5 eV on Fe)", "starting_structure": "a calculated one from the Alexandria database"}, "ground_state": {"method": "r²SCAN+U+rVV10", "program": "dft", "energy_above_hull_meV_per_atom": 95, "band_gap_eV": 2.18, "magnetic_order": "antiferromagnetic"}, "run_times": {"this_property": ["HSE06 single point with band energies (28 atoms, 20 k-points, bands at 7 k-points, spin-polarised): 85 s on 32 vCPUs (Intel Xeon)."]}}